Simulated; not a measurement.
{"formula": "SrAl4Sb2O12", "space_group": "I4/m", "property": "band gap under pressure", "method": {"name": "r²SCAN, from cells of slightly less and more volume with the shape and atoms relaxed, at 0 K", "program": "dft", "known_error": "In our tests of r²SCAN on nine mostly stiff crystals without moments, the gap's dE/d ln V was on average 1.0 eV from the measured one and its dE/dP 7 meV per GPa, though a soft crystal's error per GPa can be many times that."}, "notes": ["The slopes leave out spin–orbit coupling, which can change them.", "The remaining notes are on the crystal's structure and ground state.", "The gap in r²SCAN is typically 20 to 30% too narrow, by our tests."], "values": {"gap_slope_with_pressure_meV_per_GPa": 45.6, "gap_slope_with_log_volume_eV": -7.14, "least_direct_gap_slope_with_log_volume_eV": -7.14, "hydrostatic_bulk_modulus_GPa": 156}, "structure": {"cell": {"a": 9.792, "c": 8.779}, "sites": [["Sr", "4e", 0, 0, 0.224], ["Al", "16i", 0.1489, 0.3334, 0.1658], ["Sb", "8h", 0.1648, 0.6488, 0], ["O", "8h", 0.1489, 0.1981, 0], ["O", "8h", 0.1584, 0.4513, 0], ["O", "16i", 0.0395, 0.6679, 0.174], ["O", "16i", 0.1543, 0.1986, 0.3304]], "relaxed_in": "r²SCAN", "starting_structure": "a guess, made by putting other elements into another crystal's structure, and relaxing or resizing it with learned potentials"}, "ground_state": {"method": "r²SCAN", "program": "dft", "energy_above_hull_meV_per_atom": 1, "band_gap_eV": 4.23, "band_gap_with_spin_orbit_eV": 4.23, "magnetic_order": "none"}, "notes_on_the_results": {"notes": ["With 2% less and more volume (steps of 0.02 in ln V), and the shape and atoms relaxed, the pressure changes by +3.26 and −3.00 GPa, which is a bulk modulus of 156 GPa. Each 1% of volume changes a by 0.39% and c by 0.22%.", "The r²SCAN gap changes by +143 meV when squeezed and by −142 meV when stretched, so dE/d ln V is −7.14 eV and dE/dP is 45.6 meV per GPa.", "The gap stays direct, so the least direct gap has nearly the same slope."]}, "run_times": {"this_property": ["r²SCAN relaxation in a fixed cell, 5 runs (38 atoms, 96 k-points): from 19 s (3 steps) to 33 s (5 steps) on 16 vCPUs (AMD EPYC), summing to 2.1 min.", "r²SCAN single point with band energies, 3 runs (38 atoms, 3×3×3 k-mesh, bands at 32 k-points): 11 to 15 s each on 16 vCPUs (AMD EPYC), summing to 37 s.", "Together these used 44 vCPU-minutes."]}}